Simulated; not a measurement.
{"fragment": "MoO2I2", "formula": "MoO2I2", "covered_by": "O*, 12 in the cell, or 10.7 a nm²", "face": "Mo(110)", "about": "Part of a network of reactions for the thermal atomic layer deposition of Mo on itself. The slab was cut from the crystal at rev-vdW-DF2's lattice (a = 3.149 Å), and is 6.7 Å thick, with its lowest 50% of atoms held. In rev-vdW-DF2's tests of this slab with Cl, CO and an adatom, a finer k-mesh than the energies' moved an energy of adsorption by up to 0.03 eV (1.5%), a wider cell (where the site was the same) by 0.02 eV (0.8%), and more held layers by 0.02 eV (0.9%), where the percentages are of those energies' mean size. ", "method": "Plane-wave PAW DFT in our DFT code. rev-vdW-DF2 made the structures and vibrations, from starts that learned potentials proposed, and r²SCAN+rVV10, optB88-vdW and RPBE are single points on those structures. optB88-vdW is close kin to rev-vdW-DF2, so their agreement shows little. RPBE has no dispersion, so it binds large fragments too weakly, to the slab and to each other. A star marks what is adsorbed. Energies are electronic, with no zero-point energy unless they say so. PET-MAD ran with D3 dispersion. The slab is Mo64, with its lowest 32 atoms held, in a cell of 1.12 nm² by 25 Å, with a dipole correction. Its k-mesh is 2×2 shifted for structures and 3×3 for energies, which are extrapolated from a Gaussian smearing of 0.2 eV. Each energy had a search for lower electronic states. rev-vdW-DF2's also tested for a magnet, and the other methods have spin only where it found one. In a bond or a structure the slab's atoms are marked (s) and the layer's (l), and z is from the slab's highest atom under the layer alone. Atoms count as bonded within 1.22 times the sum of their covalent radii plus 0.1 Å, and hollows of different stacking aren't told apart. Wavenumbers are with the slab held still, so by the reduced mass the stretch of a bond to one of its atoms is too low, by up to about half where that atom is much the lighter. The layer is held still too, so the stretch of a heavy atom's bond to one of its light atoms can be several times too low. The layer's copies are spectators, and whatever the equation names is added to them. Every structure has that same count, which stay whole on the slab but are arranged anew, and its energy is taken against the layer alone, as its own search arranged it, which needn't be the lowest way. What is added can squeeze the spectators into the rest of a small cell, which can cost more than on a wide face at this coverage. Only a metal atom that is added, bare or in a complex, may bond to spectators, and not if one of its ligands is their like. Any other bond to one counts as another species, and so as another step. Whether such a layer would form, or last at a process's temperature, isn't tested here.", "the_layer_alone_in_rev-vdW-DF2": {"copies_by_their_bonds": {"O to 3 Mo": 11, "O to 4 Mo": 1}}, "known_errors": ["Against 9 binding energies of H, O and small molecules on Ru, Rh and Ir, derived from measurements, the mean absolute error was 0.33 eV (29% of the mean size) in rev-vdW-DF2, 0.49 (43%) in r²SCAN+rVV10, 0.33 (29%) in optB88-vdW and 0.29 (25%) in RPBE. In rev-vdW-DF2, all of them were too strong. RPBE's error is mostly that of NH₃ and two alkanes, which it binds too weakly or not at all. In rev-vdW-DF2, 7 differences between them of over 0.2 eV (0.61 on average) were 25% off, and 100% had the right sign. So rev-vdW-DF2 missed our pass mark (0.2 eV and 25%, with differences under 50% off and 85% right in sign). Trends between faces are barely tested. No measured case had a halogen, a precursor or a large ligand, or was on Mo or a compound.", "In all 26 whole reactions that were checked against tabulated enthalpies (of metal halides, carbonyls and RuO₄), all four methods put the way from the gaseous precursor to the film too far uphill, by a mean 1.6 to 1.9 eV a molecule (47% to 57% of the mean size). Their spread doesn't show this error, and how it's shared among the steps is unknown.", "That check is of clean faces. Among spectators only two values were checked, water's binding among O on Ru and CO's barrier to burning among O on Rh (with 0.44 of a layer, against the measured 0.5), and the mean absolute error was 0.18 eV (20% of the mean size) in rev-vdW-DF2, 0.33 (37%) in r²SCAN+rVV10, 0.18 (21%) in optB88-vdW and 0.27 (30%) in RPBE. These are too few for a pass.", "A lower arrangement may exist. A fragment that is no step's reactant has seldom had such a start.", "Of 161 random states and tops on covered faces, a search twice as long from another seed found one lower by over 0.1 eV for 29 (18%), by 1.12 eV at most, and only a higher one for 25. It found one for 1 of the 2 that had none.", "In 14 random cases with no spin in the narrower cells, VASP's r²SCAN+rVV10 gave the saddles' heights over their two ends within 0.008 eV of this program's on average (1.0% of their mean size), and 0.04 eV at worst."], "search": "The learned potential PET-MAD relaxed 56 starts, and then 32 changes to the lowest. The starts brought the free molecule down onto the layer or into a hole in it, or took its poses from the clean face, so a lower form may lie behind a barrier. Some were set aside, as it bonded to a spectator (25 starts); one of the slab's atoms left its site (7 starts); two spectators came within bonding distance (3 starts). Another learned potential relaxed the lowest again. DFT relaxed 5 of the proposed structures.", "reaction": "MoO2I2(g) → MoO2I2*", "its_energy_eV": {"covered": {"rev-vdW-DF2": -3.39, "r²SCAN+rVV10": -3.93, "optB88-vdW": -3.25, "RPBE": -0.94, "range": "2.99 eV, 104% of their mean size (0.68 eV without RPBE)", "signs": "agree"}, "clean": {"rev-vdW-DF2": -6.28, "r²SCAN+rVV10": -7.0, "optB88-vdW": -6.14, "RPBE": -4.01}}, "rise_from_the_clean_face_eV": {"rev-vdW-DF2": 2.89, "r²SCAN+rVV10": 3.08, "optB88-vdW": 2.9, "RPBE": 3.07, "range": "0.19 eV, 6% of their mean size (0.19 eV without RPBE)", "signs": "agree"}, "entrance": "PET-MAD pressed the molecule through the layer onto the slab and lifted it off in several ways, and DFT relaxed only the highest point of the lowest one or two, with the height of its centre held and springs that keep its bonds from stretching far, which can raise it. A point whose layer then moved by over 0.8 Å is passed over, so the easiest way in may be lower. It lay 3.1 Å from the slab, and at -0.60 eV against the free molecule in rev-vdW-DF2. So no clear barrier over the gas was seen, but the potential may hide one further in.", "in_rev-vdW-DF2": {"bonded": "Mo to 4 Mo; I to 3 Mo; O to 3 Mo (×2)", "bonded_on_the_clean_face": "Mo to 4 Mo; I to 4 Mo (×2); O to 3 Mo (×2)", "bonds_to_the_slab_Å": {"Mo1–Mo(s)": [2.55, 2.7, 2.79, 2.86], "I3–Mo(s)": [2.84, 3.05, 3.15], "O4–Mo(s)": [2.08, 2.12, 2.48], "O5–Mo(s)": [2.06, 2.12, 2.24]}, "own_bonds_Å": {"Mo1–I2": 2.63, "Mo1–I3": 2.95, "Mo1–O4": 2.01, "Mo1–O5": 2.12}, "bader_charge_e": -1.47, "bader_charges_e": {"Mo1": 1.04, "I2": -0.26, "I3": -0.18, "O4": -1.03, "O5": -1.03}, "work_function_eV": {"the_layer_alone": 5.94, "with_it": 5.83}, "wavenumbers_cm-1": "26 34 71 75 85 116 140 166 239 321 356 388 403 520 532", "to_the_nearest_spectators_Å": ["O5–O(l) 2.74", "I3–O(l) 3.01", "O4–O(l) 3.03"], "structure_Å": "Mo1 0.00 0.00 1.81; I2 0.27 1.40 4.02; I3 -2.88 0.27 2.42; O4 0.24 -1.93 1.30; O5 2.02 0.32 1.24; Mo(s) -1.10 -1.42 -0.21; Mo(s) -1.73 1.23 0.00; Mo(s) 1.70 -1.29 -0.09; Mo(s) 0.90 1.34 -0.17; Mo(s) -3.74 -1.39 -0.12; Mo(s) -4.54 1.19 0.03; Mo(s) -0.08 -3.94 -0.11; Mo(s) 3.61 1.22 -0.07; O(l) 3.01 -2.23 1.09; O(l) -2.43 -2.37 1.03; O(l) 1.22 -4.79 1.11"}, "doubts": ["Some of these results are doubtful; see the notes after them."], "notes_on_the_results": {"doubts": ["On PET-MAD 20 of 56 starts of MoO2I2* broke up, so it may split where it reaches the slab, as most of those starts put it in a ready hole in the layer. Its state is only the lowest that stayed whole.", "On PET-MAD 109 of 112 starts of MoO2I2* on the clean face broke up, so it may split as it lands. Its state is only the lowest that stayed whole."]}, "run_times": ["a search for a fragment's layers with the learned potential PET-MAD (89 atoms): 1,288 s on 16 vCPUs (AMD EPYC).", "anneals by molecular dynamics, and relaxations with a learned potential, and not DFT (76 atoms): 125 s on one shared H100.", "relaxations with a learned potential, and not DFT, 2 runs (76 to 81 atoms): 2 s each on one shared H100.", "rev-vdW-DF2 relaxation of a slab in our DFT code, 10 runs (76 to 81 atoms): 40 to 510 s each on 16 vCPUs (AMD EPYC, Intel Xeon).", "rev-vdW-DF2 single point on a slab in our DFT code, with a search for lower electronic states, 7 runs (76 to 81 atoms): 20 to 439 s each on 16 vCPUs (AMD EPYC).", "a search for a fragment's poses with the learned potential PET-MAD (69 atoms): 658 s on 16 vCPUs (AMD EPYC).", "a search for a fragment's poses among spectators with the learned potential PET-MAD (81 atoms): 478 s on 16 vCPUs (AMD EPYC).", "r²SCAN+rVV10 single point on a slab in our DFT code, with a search for lower electronic states, 4 runs (76 to 81 atoms): 150 to 594 s each on 16 vCPUs (AMD EPYC, Intel Xeon).", "optB88-vdW single point on a slab in our DFT code, with a search for lower electronic states, 4 runs (76 to 81 atoms): 58 to 194 s each on 16 vCPUs (AMD EPYC, Intel Xeon).", "RPBE single point on a slab in our DFT code, with a search for lower electronic states, 4 runs (76 to 81 atoms): 35 to 50 s each on 16 vCPUs (AMD EPYC).", "rev-vdW-DF2 force constants of an adsorbate by finite differences in our DFT code (81 atoms): 492 s on 16 vCPUs (AMD EPYC).", "rev-vdW-DF2 relaxation with a molecule's height held in our DFT code, with the learned potential PET-MAD choosing the steps, 2 runs (81 atoms): 223 to 270 s each on 16 vCPUs (AMD EPYC)."]}